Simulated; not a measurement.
{"material": "amorphous Zn₅₅Sn₃₀Ga₁₅ oxide", "nominal_atomic_percent": {"Ga": 6.32, "O": 57.89, "Sn": 12.63, "Zn": 23.16}, "how_its_cells_were_made": "The learned potential PET-MAD-S 1.6 cooled 6 melts of about 97 atoms (starting temperature 3200 to 3800 K) at 71 to 83 K/ps, with its pressure corrected to DFT's, to 45% of their starting temperature, and then to 300 K in a few ps. VASP, in r²SCAN+rVV10 without spin, then relaxed each glass's atoms and volume at 0 K. Springs kept the hot anions from pairing. So fast a quench leaves more disorder than a real glass has, and the composition may really crystallise or unmix.", "cell": "Number 4 of 6. One cell's values scatter about the glass's.", "atoms_in_the_cell": {"Ga": 6, "O": 55, "Sn": 12, "Zn": 22}, "structure": {"method": "A learned potential's quench, last relaxed in r²SCAN+rVV10 by our DFT code.", "cubic_cell_side_angstrom": 10.447, "positions_angstrom": {"Ga": [[0.56, 8.04, 5.91], [5.48, 4.11, 6.16], [4.63, 7.33, 9.04], [7.31, 7.72, 7.43], [4.33, 5.27, 1.02], [3.27, 3.97, 3.66]], "O": [[10.19, 9.41, 6.78], [1.89, 8.5, 9.54], [5.34, 3.54, 7.94], [8.29, 6.76, 6.24], [3.44, 6.38, 7.93], [2.31, 5.03, 4.97], [9.99, 0.85, 8.55], [9.28, 2.09, 3.06], [2.03, 1.08, 0.29], [7.28, 4.57, 3.4], [8.55, 4.64, 0.64], [1.43, 1.6, 5.78], [7.29, 7.19, 3.34], [4.39, 2.22, 2.4], [5.94, 4.48, 0.57], [7.25, 3.65, 6.14], [5.21, 5.81, 5.76], [10.22, 5.07, 2.67], [9.61, 7.38, 1.58], [9.53, 6.75, 9.19], [3.6, 3.8, 0.07], [6.88, 1.67, 4.07], [7.06, 1.71, 0.94], [7.25, 9.16, 6.12], [6.05, 9.81, 3.12], [0.24, 2.97, 0.2], [1.87, 7.9, 2.37], [8.01, 9.0, 8.63], [0.99, 0.17, 3.03], [7.45, 9.63, 0.81], [10.31, 7.62, 4.28], [0.61, 6.45, 6.81], [3.42, 0.22, 4.06], [4.21, 5.29, 2.82], [4.75, 1.21, 9.77], [9.13, 1.52, 5.92], [8.94, 9.78, 3.47], [4.9, 9.13, 9.16], [7.18, 6.99, 0.69], [4.73, 0.49, 6.28], [4.55, 7.88, 4.39], [3.67, 9.89, 1.44], [4.2, 3.14, 5.12], [1.93, 2.88, 2.93], [4.02, 6.89, 0.31], [8.25, 4.52, 8.5], [6.23, 6.68, 8.44], [1.43, 5.58, 10.08], [2.33, 8.56, 5.94], [2.76, 2.97, 7.96], [9.79, 4.24, 5.26], [10.14, 9.68, 0.57], [7.08, 1.1, 8.18], [2.53, 0.2, 8.05], [0.22, 4.02, 7.96]], "Sn": [[0.12, 8.87, 2.52], [7.59, 0.56, 2.51], [8.21, 3.14, 4.48], [2.67, 1.05, 2.31], [8.74, 8.22, 10.4], [2.78, 0.08, 6.02], [9.36, 5.25, 6.92], [3.28, 10.06, 9.91], [8.38, 5.82, 2.23], [10.04, 4.78, 9.83], [8.5, 0.07, 7.22], [5.32, 2.6, 0.68]], "Zn": [[0.59, 5.59, 4.27], [7.29, 2.95, 8.01], [7.1, 5.48, 9.81], [0.78, 9.73, 8.45], [2.28, 3.47, 6.17], [1.97, 7.13, 0.67], [2.03, 2.84, 9.79], [10.34, 1.05, 0.04], [4.5, 1.72, 7.84], [6.48, 10.44, 9.73], [1.54, 6.74, 8.48], [5.76, 6.11, 3.95], [3.75, 4.56, 8.58], [10.36, 1.01, 4.41], [6.4, 8.32, 1.93], [8.34, 8.16, 4.64], [3.53, 6.79, 5.78], [3.53, 8.69, 3.02], [5.01, 1.48, 4.33], [0.14, 3.29, 2.17], [5.63, 9.39, 5.0], [0.16, 2.19, 7.24]]}}, "density": {"method": "The volume that VASP's r²SCAN+rVV10 gave after the learned potential's quench.", "known_error": "It was 4% from the measured density (root mean square) in 45 oxide glasses and dense films.", "g_per_cm3": 6.06}, "thermal_conductivity": {"method": "Calculated by the harmonic theory of Allen and Feldman, in r²SCAN+rVV10 without spin, by our plane-wave PAW DFT code. That relaxed the cell's atoms again at its volume, to 0.003 eV/Å, and found its force constants by perturbation theory, at 500 eV and Γ. They were interpolated to 4×4×4 wavevectors, with the long-ranged forces of the Born charges. A mode's diffusivity sums its couplings to the others by the heat flux, and we gave that sum's delta function a Gaussian's standard deviation of 1.1 meV, which is four spacings of the lower half of the modes. The modes have Bose–Einstein statistics, and the structure is frozen at every temperature. Anharmonicity, the long free paths of sound waves, any electrons' heat and a film's interfaces are left out.", "known_error": "It usually reads low, and it failed its check on films. For about 55 bulk oxide glasses at room temperature, it gave a median 0.8 of the measured value, and 0.65 to 1.1 for eight in ten. About a quarter of those were measured as diffusivities, which we multiplied by our own heat capacities. For 19 oxide and nitride films the median was 0.8 too, but that range was 0.5 to 1.6, and it predicted the changes between one laboratory's films no better than assuming none. In–Zn and In–Ga–Zn oxides read 0.45 to 0.75, and no oxide of Hf or Zr could be checked. Other temperatures are nearly unchecked, and the cold values can be much lower still, as Si₃N₄'s was at 100 K.", "at_300_k_w_per_m_k": 0.794, "along_x_y_and_z_at_300_k_w_per_m_k": [0.761, 0.821, 0.801], "by_temperature_w_per_m_k": {"100 K": 0.454, "150 K": 0.592, "200 K": 0.686, "250 K": 0.75, "300 K": 0.794, "400 K": 0.848, "500 K": 0.877, "600 K": 0.894}}, "dielectric_response": {"method": "Perturbation theory in r²SCAN+rVV10 by our DFT code, on a shifted 2×2×2 mesh, with the ions' part from the harmonic modes at Γ. One soft mode can dominate that part in a cell.", "known_error": "These weren't themselves checked against measurements. In 356 oxide cells both constants were a median 2% above those of a method in VASP, whose static constant erred by about 25% against measured oxides. That one was 1.6 to 1.8 times too high for five of nine films with much La or Zr, and only 0.4 to 0.6 of the four highest measured constants, those of Nb₂O₅, SrTa₂O₆, LaLuO₃ and a bismuth borate.", "electronic_dielectric_constant": 4.22, "static_dielectric_constant": 14.5, "mean_born_charges_e": {"Ga": 2.82, "O": -2.05, "Sn": 3.98, "Zn": 2.2}}, "run_times": ["r²SCAN+rVV10 relaxation, perturbation theory with a field and Allen–Feldman sums in our DFT code (95 atoms): 530 s on 16 vCPUs (AMD EPYC)."]}